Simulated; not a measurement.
{"formula": "RbSn2MoF8", "space_group": "P-1", "property": "band gap", "method": {"name": "HSE06, without phonons or spin–orbit coupling", "program": "dft", "known_error": "In our one test on a magnet of a 4d or 5d metal HSE06's gap was about 2 eV wider than the measured one, and in 44 magnetic insulators of 3d metals it missed by 0.7 eV on average."}, "notes": ["Whether the gap is direct is judged in the zone of the magnetic cell, which is twice as large as the crystal's primitive cell and folds its bands.", "Excitations within a partly filled d shell can absorb light far below this gap.", "Spin–orbit coupling, which is left out, may change this gap.", "An atomic sphere holds only a third to three quarters of a 4d or 5d ion's spin.", "The remaining notes are on the crystal's structure and ground state.", "The gap in r²SCAN+U may be too narrow, but a U on Mo or W can also open a gap in a crystal that is really a metal.", "r²SCAN+U can choose the wrong magnetic order, or give one to a crystal that really has none."], "caution": "The crystal's structure or ground state is in some doubt; see the notes after the results.", "structure": {"cell": {"a": 5.045, "b": 5.921, "c": 7.916, "alpha": 97.29, "beta": 115.48, "gamma": 90.48}, "sites": [["Rb", "1a", 0, 0, 0], ["Sn", "2i", 0.4065, 0.4766, 0.7469], ["Mo", "1b", 0, 0, 0.5], ["F", "2i", 0.0309, 0.2676, 0.7139], ["F", "2i", -0.0065, 0.7276, 0.6359], ["F", "2i", 0.4435, 0.0763, 0.661], ["F", "2i", 0.368, 0.673, -0.0089]], "relaxed_in": "r²SCAN+U (U = 2.7 eV on Mo)", "starting_structure": "a calculated one from the Alexandria database"}, "values": {"band_gap_eV": 3.72, "gap_type": "indirect", "least_direct_gap_eV": 3.75, "band_gap_with_spin_orbit_eV": null, "sizes_of_the_largest_moments_within_atomic_spheres_μB": {"Mo": 1.72}}, "ground_state": {"method": "r²SCAN+U", "program": "dft", "energy_above_hull_meV_per_atom": 42, "band_gap_eV": 3.69, "band_gap_with_spin_orbit_eV": 3.68, "magnetic_order": "antiferromagnetic", "kind_of_order_is_decided_in_this_method": false}, "notes_on_the_results": {"notes": ["HSE06 with spin–orbit coupling isn't set up here for magnets. The change that the coupling makes in r²SCAN+U would leave a gap of 3.70 eV, but what it does to this partly filled shell there needn't hold in HSE06.", "The remaining notes are on the crystal's structure and ground state.", "The crystal's relaxation moved far from the starting structure.", "Started from a learned potential's guess instead, DFT relaxes the crystal into another form, with space group P-1 and 17.45 Å³ per atom, which is 4 meV per atom lower."]}, "run_times": {"this_property": ["HSE06 single point with band energies (24 atoms, 18 k-points, bands at 6 k-points, spin-polarised): 24 s on 16 vCPUs (AMD EPYC).", "PBEsol+U single point (24 atoms, 8 k-points, spin-polarised): 9 s on 4 vCPUs (AMD EPYC).", "HSE06 single point (24 atoms, 18 k-points, spin-polarised): 43 s on 16 vCPUs (Intel Xeon).", "Together these used 18 vCPU-minutes."]}}